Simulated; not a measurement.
{"formula": "EuGa", "space_group": "C2/m", "property": "magnetic ground state among collinear orders", "method": {"name": "r²SCAN", "program": "dft", "known_error": "On compounds whose moments are Eu's in our tests, it told rightly whether a magnet has a net moment or is an antiferromagnet in 40 of 65, gave a net moment to 25 of the 51 antiferromagnets, and gave moments to all 6 that have no magnetic order. Its competing phases and elements may have used one too. Put on one zero, their energies agreed within 0.13 meV per atom in nine of ten, but about one magnetic run in fifty ended in another state."}, "notes": ["The moments are spins alone, and a site's is that within a sphere whose radius is about 0.4 of its atom's shortest bond.", "A label such as Eu2 counts that element's sites, in the structure's order.", "r²SCAN puts Eu's filled 4f levels too high, which narrows the gap of a compound of divalent Eu or closes it, and its volume can be 5% too small.", "r²SCAN can choose the wrong magnetic order in a metal."], "caution": "Some of these results are doubtful; see the notes after them.", "values": {"magnetic_order": "antiferromagnetic", "kind_of_order_is_decided_in_this_method": true, "net_moment_μB_per_formula_unit": 0.0, "site_moments_μB": {"Eu2": [6.81, -6.81], "Eu1": [6.87, -6.87]}, "list_of_orders": [{"order": "spins opposed in none of the Eu1–Eu1 pairs at 3.48 Å, none of the Eu1–Eu2 pairs at 3.54 Å, all at 3.60 Å and none at 3.62 Å", "energy_meV_per_magnetic_atom": -17.0}, {"order": "spins opposed in all of the Eu1–Eu1 pairs at 3.48 Å, none of the Eu1–Eu2 pairs at 3.54 Å, all at 3.60 Å and none at 3.62 Å", "energy_meV_per_magnetic_atom": -16.1}, {"order": "the ground state's order (spins opposed in none of the Eu1–Eu1 pairs at 3.48 Å, all of the Eu1–Eu2 pairs at 3.54 Å, none at 3.60 Å and none at 3.62 Å)", "energy_meV_per_magnetic_atom": -15.4}, {"order": "parallel spins", "energy_meV_per_magnetic_atom": 0}]}, "structure": {"cell": {"a": 10.698, "b": 6.975, "c": 5.624, "beta": 100.01}, "sites": [["Eu", "4i", 0.1192, 0, 0.2505], ["Eu", "4i", 0.3303, 0, 0.8107], ["Ga", "8j", 0.0946, 0.3078, 0.6818]], "relaxed_in": "r²SCAN", "starting_structure": "a measured one from the Crystallography Open Database"}, "ground_state": {"method": "r²SCAN", "program": "dft", "energy_above_hull_meV_per_atom": 0}, "notes_on_the_results": {"notes": ["By their coarse meshes of k-points, the list's energies can be several meV off.", "Its volume ends 6% smaller than in the measured structure from which it began, which is beyond the usual error.", "The crystal's relaxation began in space group P-1 with 8 atoms in the primitive cell, and ended within 0.03 Å of the higher symmetry of space group C2/m.", "Spins are parallel out to 3.46 Å, and opposed in 2/3 of the Eu1–Eu2 pairs at 3.55 Å and in none at 3.63 Å. The spins form alternating (010) layers, 3.5 Å apart.", "This is the lowest state found from 47 collinear starts. The list's distances and energies, per Eu, are from rougher runs with fewer k-points, on one structure close to the final one. With the two compared states relaxed and with the full k-points, this state lies 15.0 meV per Eu below parallel spins. The order that is lowest in the list ends 0.1 meV per Eu above this one. The list leaves out further states, from −13.0 up."]}}